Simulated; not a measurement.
{"formula": "Na3SbS4", "space_group": "P-42_1c", "property": "relaxed structure and ground state", "method": {"name": "r²SCAN+D3", "program": "dft", "in_general": "The crystal is relaxed with density functional theory in a plane-wave PAW code, using r²SCAN+D3, with spin. That is r²SCAN, a meta-GGA functional, with the D3(BJ) correction for dispersion forces. DFT starts from a learned potential's guess (PET-MAD or PET-OMat) where that lies near the starting structure, and from the starting structure too where the guess goes far. A few collinear magnetic orders are tried wherever a moment survives, and the relaxation keeps the starting symmetry unless such an order lowers it. All this is at 0 K, for perfectly ordered crystals, without zero-point energy, spin–orbit coupling or a Hubbard U. D3 adds an attraction between pairs of atoms, whose strength goes by their elements and their numbers of neighbours. It is used with Becke–Johnson damping and without its three-body term. D4 has one, but its pair terms differ too, since they depend on charges and have other fitted numbers. In the binding between layers, chains or molecules, that difference outweighed the triples in about half of 38 crystals that we compared. For some elements the pairs' strength can change abruptly with the number of neighbours, which put steps of up to 75 meV per atom in the energies of their measured crystals as we scaled the cells. Such steps turned up with Cr, Mn, Fe, Co, Ni, Ge, Mo, Tc, Ru, Pd, In, Sn, W, Re, Tl and Pb, though seldom with some of them."}, "values": {"volume_Å3_per_atom": 22.44, "density_g_per_cm3": 2.95, "formation_energy_eV_per_atom": -0.966, "band_gap_eV": 2.4, "least_direct_gap_eV": 2.4, "magnetic_order": "none"}, "structure": {"cell": {"a": 7.046, "c": 7.233}, "sites": [["Na", "2a", 0, 0, 0], ["Na", "4d", 0, 0.5, 0.0689], ["Sb", "2b", 0, 0, 0.5], ["S", "8e", 0.1729, 0.2117, 0.3164]], "relaxed_in": "r²SCAN+D3", "starting_structure": "a measured one from the Crystallography Open Database", "before_relaxation": {"space_group": "P-42_1c", "cell": {"a": 7.165, "c": 7.29}, "sites": [["Na", "2a", 0, 0, 0], ["Na", "4d", 0, 0.5, 0.0601], ["Sb", "2b", 0, 0, 0.5], ["S", "8e", 0.1724, 0.2056, 0.3171]]}}, "measured": ["Measured at an unlisted temperature: a = 7.165 Å and c = 7.290 Å (Gamo et al., ACS Applied Energy Materials, 2021; COD 4518779). The relaxed volume is 4.0% smaller. In the measured cell, the relaxed fractional coordinates put every atom within 0.07 Å of its measured place."], "notes_on_the_results": {"notes": ["Relaxed Na₃SbS₄: space group P-42_1c, 16 atoms in the primitive cell, 22.44 Å³ per atom, 2.95 g/cm³", "Neighbours: Na1 has 8 S (4 at 2.99 and 4 at 3.35 Å) [NaS₈ triangular dodecahedron]. Na2 has 6 S (2 at 2.87, 2 at 2.97 and 2 at 2.99 Å). Sb has 4 S at 2.34 Å [SbS₄ tetrahedron]. S has 1 Sb at 2.34 Å and 5 Na at 2.87 to 3.35 Å. The shortest Na–Na distance is 3.56 Å and Na–Sb 3.56 Å.", "Formation energy: −0.966 eV per atom, from bcc Na (space group Im-3m), rhombohedral Sb (space group R-3m) and orthorhombic S₈ (space group Fddd).", "Magnetism: no moments survive from a start with parallel spins.", "Band gap (r²SCAN+D3): 2.40 eV, direct, at Γ."]}, "run_times": {"this_calculation": ["r²SCAN+D3 single point, 2 runs (16 atoms): 15 s (36 k-points, spin-polarised) and 15 s (108 k-points) on 4 vCPUs (AMD EPYC).", "r²SCAN+D3 relaxation (16 atoms, 36 k-points, 6 steps): 14 s on 4 vCPUs (AMD EPYC).", "r²SCAN+D3 single point with band energies (16 atoms, 36 k-points, bands at 42 k-points): 12 s on 16 vCPUs (AMD EPYC).", "r²SCAN+D3 single point with band energies (16 atoms, 36 k-points, bands at 3 k-points): 8 s on 4 vCPUs (AMD EPYC).", "s-dftd3, D3 dispersion energies at several volumes (16 atoms): 1 s on 4 vCPUs (AMD EPYC).", "Together these used 6.7 vCPU-minutes."]}}